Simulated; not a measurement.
{"formula": "Li2WO3(TeO3)", "space_group": "P2_1/c", "property": "each d shell's own U and V, and the gap and moments with them", "method": {"name": "linear response for U and V, starting from the crystal as relaxed in r²SCAN", "program": "dft", "settings": {"element": "W"}, "run_in": "PBEsol+U+V", "as_run": ["The DFT code calculated U and V by linear response in PBEsol, without spin and with no atom moved, and repeated that until they were self-consistent."], "by_quantity": ["band gap: PBEsol with its own U and V"], "in_general": "U, the repulsion within a d shell, and V, that with the ligands' p shells, come from their occupations' response to shifted levels, self-consistently in PBEsol, on the ground state's structure and magnetic order. A U belongs to its functional and orbitals, here the 2+ ions'. Gaps missed measured ones by 0.7 eV on average. A 3d oxide's valence top can be falsely O p, as in LiCoO₂. The DFT code calculates the states, their responses and each U and V. Our own scripts take means, gaps and orbitals' shares from its outputs, and the middle of any V that it gives only as a range.", "caveats": ["U and V are calculated, but the orbitals on which they act were chosen here partly for giving gaps nearer to some measured ones, perhaps including this crystal's."]}, "notes": ["The DFT code calculated U and V by linear response in PBEsol, without spin and with no atom moved, and repeated that until they were self-consistent."], "values": {"mean_U_by_linear_response_in_eV": 3.52, "mean_V_to_the_ligands_by_linear_response_in_eV": 0.87, "band_gap_by_PBEsol+U+V_in_eV": 3.88, "largest_moment_of_an_atom_by_PBEsol+U+V_in_μB": 0, "d_share_of_the_valence-band_top_by_PBEsol+U+V_in_%": 0}, "structure": {"cell": {"a": 5.39, "b": 12.977, "c": 8.507, "beta": 124.83}, "sites": [["Li", "4e", 0.0423, 0.0674, 0.2391], ["Li", "4e", 0.262, 0.1449, 0.0192], ["W", "4e", 0.4756, 0.0926, 0.7567], ["Te", "4e", 0.1805, 0.7041, 0.932], ["O", "4e", 0.1582, 0.0564, 0.7629], ["O", "4e", 0.1928, 0.6924, 0.7092], ["O", "4e", 0.2214, 0.2486, 0.6917], ["O", "4e", 0.3058, 0.0211, 0.1622], ["O", "4e", 0.314, 0.0928, 0.5087], ["O", "4e", 0.3299, 0.6569, 0.4678]], "relaxed_in": "r²SCAN", "starting_structure": "a measured one from the Crystallography Open Database"}, "notes_on_the_results": {"notes": ["U: W 3.52 eV. V: W–O 0.94 to 1.11 eV at 1.76 Å and 0.47 eV at 2.33 Å, with 0.74 to 1.05 eV at lengths between.", "Raising the d levels of one W atom drives electrons out of its shell at 0.419 per eV with the potential held, and at 0.167 once the other electrons have responded. U is roughly the difference of those two rates' reciprocals.", "Occupations of the natural d orbitals, out of 1: W, 3.63 electrons, 0.39 × 2, 0.34 × 3 of each spin.", "Band gap: U and V give 3.88 eV, the same U alone gives 3.73 eV, and plain PBEsol gives 3.61 eV.", "Within 0.3 eV of the k-mesh's band edges, the valence band is 85% O p and 6% Te p, and the conduction band 38% Te p, 27% W d and 22% O p. Here d is counted on the 2+ ions' orbitals."]}, "run_times": {"this_calculation": ["PBEsol+U+V self-consistent Hubbard parameters by DFPT with ground states and bands (40 atoms, 4 k-points, 4-point q-mesh): 4.8 min on 32 vCPUs (AMD EPYC)."]}}